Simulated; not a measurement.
{"formula": "Sc2FeGa", "space_group": "P4/mmm", "property": "Bader charges", "method": {"name": "r²SCAN, with Bader's analysis of the density", "program": "our DFT code", "known_error": "In our tests on over 100 crystals, our DFT code's and VASP's mean charges of an element differed by 0.01 e in the median, and by about 0.3 e at most, in perchlorates, where our DFT code's match a calculation with all the electrons."}, "notes": ["A Bader charge is not an oxidation state: in a salt it's usually smaller, and in an alloy it also counts how the atoms share the space.", "Our own script averages the atoms' charges, and gives any maximum of the density on a bond between two like atoms of a non-metal or metalloid to those atoms.", "Electrons between the atoms, as in an electride, count as an atom's unless the density has a maximum there.", "The remaining notes are on the crystal's structure and ground state.", "r²SCAN puts the magnetic metals Cr, Fe and Co too low in energy beside many of their compounds, so one that has been made can seem unstable, most of all where that element is among its competing phases.", "r²SCAN can give a metal moments that are too large, or that the real one lacks, and can choose the wrong order."], "caution": "The crystal's structure or ground state is in some doubt; see the notes after the results.", "structure": {"cell": {"a": 3.256, "c": 6.688}, "sites": [["Sc", "2g", 0, 0, 0.2335], ["Fe", "1c", 0.5, 0.5, 0], ["Ga", "1d", 0.5, 0.5, 0.5]], "relaxed_in": "r²SCAN", "starting_structure": "a calculated one from the Alexandria database"}, "values": {"mean_charges_e": {"Sc": 1.39, "Fe": -1.44, "Ga": -1.34}, "mean_basin_volumes_Å3": {"Sc": 11.7, "Fe": 22.4, "Ga": 25.1}}, "ground_state": {"method": "r²SCAN", "program": "our DFT code", "energy_above_hull_meV_per_atom": 123, "magnetic_order": "antiferromagnetic"}, "notes_on_the_results": {"notes": ["The remaining notes are on the crystal's structure and ground state.", "Against the structure on which the magnetic orders were first compared, the lowest one's relaxation strains the crystal by up to 2.7%."]}, "run_times": {"this_property": ["Our DFT code, r²SCAN single point with Bader charges (8 atoms, 1,536 k-points, spin-polarised): 23 s on 16 vCPUs (AMD EPYC)."]}}